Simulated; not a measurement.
{"formula": "RbTlSnS3", "space_group": "Cmcm", "property": "electric field gradients and quadrupole couplings", "method": {"name": "r²SCAN+rVV10", "program": "dft", "known_error": "In our tests on 74 crystals, 83 quadrupole couplings of various elements lay typically 10% from the measured ones, and within 25% four times in five, though small ones can be far off."}, "notes": ["The gradients are for atoms at rest. Vzz is the tensor's principal value of largest size. A coupling is the size of eQVzz/h, for the isotope's tabulated quadrupole moment Q (Stone, IAEA, INDC(NDS)-0833, 2021). A site's number counts its element's sites in the structure's order.", "Spin–orbit coupling is left out, which can move the gradients at and beside Tl and Sn. In our tests it moved some heavy elements' by next to nothing, and Bi's in Bi₂Se₃ by over half.", "We haven't compared a gradient at Tl with measurement, so the known error doesn't cover it.", "The remaining notes are on the crystal's structure and ground state.", "The gap in r²SCAN+rVV10 is typically 20 to 30% too narrow, by our tests."], "values": {"sites": {"Rb": {"Vzz_1e21_V_per_m2": 1.5, "asymmetry": 0.15, "Vzz_axis": "along a", "isotope": "87Rb", "quadrupole_coupling_size_MHz": 4.84, "highest_NQR_line_MHz": 2.43}, "Tl": {"Vzz_1e21_V_per_m2": 1.43, "asymmetry": 0.18}, "Sn": {"Vzz_1e21_V_per_m2": -14.7, "asymmetry": 0.66}, "S1": {"Vzz_1e21_V_per_m2": -13.6, "asymmetry": 0.72, "isotope": "33S", "quadrupole_coupling_size_MHz": 22.8, "highest_NQR_line_MHz": 12.4}, "S2": {"Vzz_1e21_V_per_m2": 15.7, "asymmetry": 0.06, "isotope": "33S", "quadrupole_coupling_size_MHz": 26.3, "highest_NQR_line_MHz": 13.2}}}, "structure": {"cell": {"a": 3.916, "b": 23.091, "c": 7.584}, "sites": [["Rb", "4c", 0, 0.168, 0.25], ["Tl", "4c", 0, 0.9964, 0.25], ["Sn", "4c", 0, 0.3567, 0.25], ["S", "4c", 0, 0.7891, 0.25], ["S", "8f", 0, 0.4151, 0.502]], "relaxed_in": "r²SCAN+rVV10", "starting_structure": "a calculated one, made by putting other elements into a structure from the Materials Project or the Crystallography Open Database and relaxing it with the learned potential PET-OMat"}, "ground_state": {"method": "r²SCAN+rVV10", "program": "dft", "energy_above_hull_meV_per_atom": 21, "magnetic_order": "none"}, "notes_on_the_results": {"notes": ["The remaining notes are on the crystal's structure and ground state.", "The crystal's relaxation began in space group C2/m with 12 atoms in the primitive cell, and ended within 0.03 Å of the higher symmetry of space group Cmcm."]}, "run_times": {"this_property": ["r²SCAN+rVV10 single point with electric field gradients (12 atoms, 120 k-points): 14 s on 16 vCPUs (Intel Xeon)."]}}